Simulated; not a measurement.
{"formula": "Ag2AlBSe4", "space_group": "I-4", "property": "phonon spectrum", "method": {"name": "harmonic phonons by finite displacements in r²SCAN", "program": "The DFT code for the forces and phonopy 4.13 for the dynamical matrices, with our own scripts for the force constants, their interpolation and the sums", "known_error": "In our tests of r²SCAN on insulators without moments, the highest optical frequency at Γ, without any longitudinal shift, was typically 1.3% from the measured one (91 crystals) and the entropy at 298 K 1.2% (62), with nine in ten within about 6 and 4%, but one soft polar mode was 30% too low. Those tests had phonopy's usual interpolation, and not this one, which hasn't been tested against measurement. It's least sure for the softest sound waves, which it can make too stiff or too soft, and so for the displacements, above all in layers, chains or molecules."}, "notes": ["The force constants are from frozen waves at 4 distinct wavevectors, on a superlattice that is at least 11 Å across.", "The LO–TO splitting is from Born charges and ε∞ found by perturbation theory with r²SCAN.", "The optical frequencies at Γ are without the shift of the longitudinal modes.", "The sums over the modes are given whether or not the crystal survives to each temperature, and leave out anharmonicity and thermal expansion.", "An instability between the calculated wavevectors could be missed, as could a weak one to a uniform strain.", "The Debye temperature is that of a Debye spectrum with the same mean frequency, and can lie far from the usual one, which rests on the sound waves.", "Wavevectors q are in the reciprocal axes of the conventional cell.", "The remaining notes are on the crystal's structure and ground state.", "r²SCAN puts Cu's and Ag's filled d levels too high, so such a compound's gap is typically 0.6 to 1.1 eV too narrow, and can close."], "structure": {"cell": {"a": 5.87, "c": 10.145}, "sites": [["Ag", "2a", 0, 0, 0], ["Ag", "2c", 0, 0.5, 0.25], ["Al", "2b", 0, 0, 0.5], ["B", "2d", 0, 0.5, 0.75], ["Se", "8g", 0.191, 0.2773, 0.635]], "relaxed_in": "r²SCAN", "starting_structure": "a calculated one from the Alexandria database"}, "values": {"has_imaginary_modes": false, "highest_frequency_cm-1": 562, "optical_frequencies_at_gamma_cm-1": [25, 25, 56, 74, 103, 103, 146, 146, 161, 172, 183, 187, 187, 196, 237, 338, 348, 348, 523, 537, 537], "highest_longitudinal_frequency_at_gamma_cm-1": 554, "frequencies_at_zone_boundary_cm-1": {"q = (1/2, 0, 1/2)": [28, 38, 48, 53, 62, 71, 92, 104, 121, 129, 133, 149, 160, 178, 183, 196, 202, 231, 338, 352, 365, 520, 549, 556], "q = (0, 0, 1)": [29, 29, 50, 53, 54, 54, 113, 113, 133, 139, 139, 140, 164, 172, 172, 173, 210, 220, 349, 349, 361, 533, 560, 560], "q = (1/2, 1/2, 0)": [37, 39, 44, 47, 53, 54, 98, 111, 130, 133, 140, 155, 156, 167, 182, 189, 217, 226, 342, 354, 365, 536, 542, 562]}, "dispersion_cm-1": {"(ζ, 0, 0)": {"ζ = 0": [0, 0, 0, 25, 26, 56, 73, 103, 107, 146, 149, 161, 172, 183, 187, 188, 196, 237, 338, 348, 363, 523, 537, 554], "ζ = 1/4*": [24, 29, 31, 41, 53, 62, 82, 100, 104, 134, 140, 160, 170, 179, 188, 194, 198, 236, 337, 350, 363, 522, 541, 555], "ζ = 1/2*": [35, 39, 45, 53, 64, 71, 100, 102, 111, 125, 131, 150, 166, 178, 185, 193, 204, 230, 340, 352, 363, 522, 549, 556], "ζ = 3/4*": [33, 40, 49, 52, 57, 60, 103, 114, 124, 134, 138, 147, 166, 170, 177, 182, 210, 223, 350, 351, 358, 528, 556, 559], "ζ = 1": [29, 29, 50, 53, 54, 54, 113, 113, 133, 139, 139, 140, 164, 172, 172, 173, 210, 220, 349, 349, 361, 533, 560, 560]}, "(ζ, ζ, 0)": {"ζ = 0": [0, 0, 0, 25, 26, 56, 73, 103, 107, 146, 149, 161, 172, 183, 187, 188, 196, 237, 338, 348, 363, 523, 537, 554], "ζ = 1/8*": [17, 20, 30, 32, 43, 59, 78, 102, 104, 138, 145, 160, 173, 179, 186, 193, 198, 237, 338, 349, 363, 522, 540, 553], "ζ = 1/4*": [27, 34, 38, 40, 64, 70, 91, 97, 107, 127, 141, 156, 170, 174, 184, 198, 202, 234, 338, 352, 363, 525, 548, 551], "ζ = 3/8*": [36, 40, 41, 44, 58, 62, 96, 109, 121, 127, 139, 155, 162, 168, 182, 194, 211, 230, 340, 354, 364, 532, 544, 558], "ζ = 1/2": [37, 39, 44, 47, 53, 54, 98, 111, 130, 133, 140, 155, 156, 167, 182, 189, 217, 226, 342, 354, 365, 536, 542, 562]}, "(0, 0, ζ)": {"ζ = 0": [0, 0, 0, 25, 25, 56, 74, 103, 103, 146, 146, 161, 177, 183, 187, 187, 197, 237, 348, 348, 361, 535, 537, 537], "ζ = 1/4*": [12, 12, 30, 30, 30, 56, 76, 104, 104, 145, 145, 160, 172, 186, 186, 188, 195, 236, 348, 348, 361, 534, 540, 540], "ζ = 1/2*": [21, 21, 42, 42, 46, 57, 89, 106, 106, 144, 144, 158, 166, 181, 181, 186, 198, 231, 349, 349, 361, 533, 548, 548], "ζ = 3/4*": [26, 26, 49, 51, 51, 55, 111, 111, 113, 141, 141, 152, 164, 175, 175, 177, 205, 224, 349, 349, 361, 533, 556, 556], "ζ = 1": [29, 29, 50, 53, 54, 54, 113, 113, 133, 139, 139, 140, 164, 172, 172, 173, 210, 220, 349, 349, 361, 533, 560, 560]}}, "density_of_states": {"bin_width_cm-1": 40, "percent_of_modes": [9, 16, 10, 15, 17, 8, 0, 0, 9, 4, 0, 0, 0, 12, 0]}, "mean_frequency_cm-1": 202, "mean_frequency_by_element_cm-1": {"Ag": 73, "Al": 307, "B": 517, "Se": 162}, "debye_temperature_of_the_mean_frequency_K": 388, "widest_gap_cm-1": 155, "branch_groups": [{"branches": 18, "range_cm-1": [0, 237], "kinetic_energy_percent": {"Se": 62, "Ag": 33}}, {"branches": 3, "range_cm-1": [337, 365], "kinetic_energy_percent": {"Al": 77, "Se": 22}}, {"branches": 3, "range_cm-1": [520, 562], "kinetic_energy_percent": {"B": 93}}], "zero_point_energy_meV_per_atom": 37.6, "vibrational_free_energy_meV_per_atom": {"50 K": 36, "100 K": 31, "200 K": 9, "298 K": -22, "600 K": -161, "1000 K": -403}, "vibrational_entropy_J_per_K_mol_atoms": {"50 K": 6.3, "100 K": 14.4, "200 K": 26.7, "298 K": 35.2, "600 K": 51.6, "1000 K": 64.1}, "isochoric_heat_capacity_J_per_K_mol_atoms": {"50 K": 8.6, "100 K": 14.8, "200 K": 20.2, "298 K": 22.3, "600 K": 24.2, "1000 K": 24.7}, "isochoric_specific_heat_at_298_K_J_per_g_K": 0.314, "mean_on_site_force_constant_N_per_m": {"Ag": 47, "Al": 166, "B": 177, "Se": 155}, "rms_displacement_along_one_axis_at_298_K_Å": {"Ag": 0.168, "Al": 0.103, "B": 0.101, "Se": 0.111}, "rms_displacement_along_one_axis_at_0_K_Å": {"Ag": 0.054, "Al": 0.052, "B": 0.061, "Se": 0.043}, "rms_displacement_by_axis_at_298_K_Å": {"Ag": {"c": 0.172, "perpendicular to c": 0.166}, "Al": {"c": 0.102, "perpendicular to c": 0.103}, "B": {"c": 0.102, "perpendicular to c": 0.1}, "Se": {"c": 0.122, "perpendicular to c": 0.105}}}, "ground_state": {"method": "r²SCAN", "program": "dft", "energy_above_hull_meV_per_atom": 37, "magnetic_order": "none"}, "notes_on_the_results": {"notes": ["For the interpolation, each force constant, apart from the dipoles' part, which is summed by Ewald's method, is shared among its pair's periodic images, with weights that fall as the seventh power of their distance, and the shares are then adjusted to meet Born and Huang's conditions of rotational invariance and zero stress. That leaves the modes at the superlattice's own wavevectors as they were calculated.", "The zone's boundary is listed only where a wave doubles the cell. The softest mode there has 58% of its kinetic energy on Ag and 39% on Se. Ag moves furthest.", "The dispersion's lines are in the reciprocal axes of the conventional cell, and run from Γ up to the wave that doubles the primitive cell. A point with * is interpolated, which is least sure for the lowest branches, and can make a real mode imaginary, or an imaginary one real. At ζ = 0 the longitudinal modes have their shift for that direction."]}, "run_times": {"this_property": ["r²SCAN single point, 15 runs (8 atoms, 128 k-points): 21 to 38 s each on 4 vCPUs (AMD EPYC), summing to 7.5 min.", "r²SCAN single point, 44 runs (16 atoms, 64 k-points): 14 to 26 s each on 16 vCPUs (AMD EPYC), summing to 14 min.", "r²SCAN DFPT permittivity and Born charges with their ground state (8 atoms, 5×5×5 k-mesh, further k-points of its own for the field's response): 31 s on 16 vCPUs (AMD EPYC).", "phonopy, phonon spectrum and thermal properties from given force constants (8 atoms): 2 s on 4 vCPUs (AMD EPYC).", "phonopy, phonon spectrum and thermal properties from given force constants (8 atoms): 10 s on 1 vCPU (Intel Xeon).", "phonopy, phonon density of states from given force constants (8 atoms): 4 s on 1 vCPU (Intel Xeon).", "phonopy, phonon dispersion from given force constants (8 atoms): 1 s on 1 vCPU (Intel Xeon).", "Together these used 4.3 vCPU-hours."]}}